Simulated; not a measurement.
{"formula": "RbPu2Cl5", "space_group": "I4/mcm", "property": "electric field gradients and quadrupole couplings", "method": {"name": "r²SCAN+U (U = 1 eV on Pu)", "program": "dft", "known_error": "In our tests on 74 crystals, none a known magnet or with a U, 83 quadrupole couplings lay typically 10% from the measured ones, but small ones can be far off, and in four salts with nearly degenerate d orbitals Fe's Mössbauer splittings were mostly 1.6 to 3 times too large."}, "notes": ["The gradients are for atoms at rest. Vzz is the tensor's principal value of largest size. A coupling is the size of eQVzz/h, for the isotope's tabulated quadrupole moment Q (Stone, IAEA, INDC(NDS)-0833, 2021). A site's number counts its element's sites in the structure's order.", "Spin–orbit coupling is left out, which can move the gradients at and beside Pu. In our tests it moved some heavy elements' by next to nothing, and Bi's in Bi₂Se₃ by over half.", "The gradients are those of the magnetic state, whose order, uneven filling of the orbitals or slight distortion can give a site a gradient or an asymmetry that the structure's symmetry forbids. Where it makes a site's atoms differ, the largest is given. An NQR line leaves out the hyperfine field of that order, which would split it.", "The remaining notes are on the crystal's structure and ground state.", "In our tests, r²SCAN+U put plutonium's dihalides, Pu₂Cl₅ and Pu₂Br₅ 40 to 110 meV per atom below mixtures of the metal and the trihalide. That is doubtful, since a study of the phase diagram of Pu and PuCl₃ found no lower chloride (Los Alamos report LADC-5728).", "The ground state's two gaps alone don't show whether spin–orbit coupling has inverted the bands.", "With spin–orbit coupling a gap in r²SCAN+U is usually too narrow, unless the bands are inverted, so it needn't be nearer the real one than the gap without.", "r²SCAN+U can choose the wrong magnetic order, or give one to a crystal that really has none."], "caution": "The crystal's structure or ground state is in some doubt; see the notes after the results.", "structure": {"cell": {"a": 8, "c": 14.118}, "sites": [["Rb", "4a", 0, 0, 0.25], ["Pu", "8h", 0.1524, 0.6524, 0], ["Cl", "4c", 0, 0, 0], ["Cl", "16l", 0.1493, 0.6493, 0.371]], "relaxed_in": "r²SCAN+U (U = 1 eV on Pu)", "starting_structure": "a calculated one from the Alexandria database"}, "values": {"sites": {"Rb": {"Vzz_1e21_V_per_m2": 0.146, "asymmetry": 0.0, "isotope": "87Rb", "quadrupole_coupling_size_MHz": 0.47, "highest_NQR_line_MHz": 0.235}, "Pu": {"Vzz_1e21_V_per_m2": null}, "Cl1": {"Vzz_1e21_V_per_m2": -4.04, "asymmetry": 0.0, "Vzz_axis": "along c", "isotope": "35Cl", "quadrupole_coupling_size_MHz": 7.98, "highest_NQR_line_MHz": 3.99}, "Cl2": {"Vzz_1e21_V_per_m2": 2.05, "asymmetry": 0.78, "Vzz_axis": "at 86° to its shortest bond (to Pu)", "isotope": "35Cl", "quadrupole_coupling_size_MHz": 4.04, "highest_NQR_line_MHz": 2.22}}}, "ground_state": {"method": "r²SCAN+U", "program": "dft", "energy_above_hull_meV_per_atom": 0, "magnetic_order": "ferromagnetic", "kind_of_order_is_decided_in_this_method": false}, "notes_on_the_results": {"notes": ["In 10²¹ V/m², Vzz comes out as −7.97 (asymmetry 0.75) at Pu. That isn't given as a value, since the f shell may be partly filled, and this calculation can't be relied on for which of its orbitals are filled.", "By Löwdin's projections, Cl1's p orbital along the axis of Vzz holds 1.88 electrons, and the two across it 1.78 each on average; Cl2's p orbital along the axis of Vzz holds 1.80 electrons, and the two across it 1.83 each on average. These counts move charge from anions to cations, so they compare only between sites with like neighbours, and to about 0.03 electron. In our tests an imbalance of under 0.2 electron followed the gradient poorly.", "The remaining notes are on the crystal's structure and ground state.", "The lowest calculated mixture of competing phases rests on the fitted energy of Pu, with which that metal's compounds can be off by 1 eV for each of its atoms. Alloys and other metal-rich compounds of Pu are left out in r²SCAN+U, and one of them might lower the mixture.", "The ground state's moments on plutonium are the spins alone, without the orbital moments that spin–orbit coupling brings. The real moments on plutonium, and their order, may be quite different, or they may vanish.", "The magnetic order is undecided, since the lowest states are too close to rank with confidence.", "The gap depends on the order: in r²SCAN+U and on the same k-points, another state, with opposed spins and no net moment, has a gap that is 0.06 eV wider.", "The electrons with a U may settle in several states, and this is the lowest that a search found in this cell."]}, "run_times": {"this_property": ["r²SCAN+U single point with electric field gradients (16 atoms, 128 k-points, spin-polarised): 40 s on 16 vCPUs (Intel Xeon).", "r²SCAN+U single point (16 atoms, 128 k-points, spin-polarised): 39 s on 16 vCPUs (Intel Xeon).", "Together these used 21 vCPU-minutes."]}}